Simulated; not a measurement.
{"formula": "Zr2Ni6Ge", "space_group": "P-3m1", "property": "Bader charges", "method": {"name": "r²SCAN, with Bader's analysis of the density", "program": "our DFT code", "known_error": "In our tests on over 100 crystals, our DFT code's and VASP's mean charges of an element differed by 0.01 e in the median, and by about 0.3 e at most, in perchlorates, where our DFT code's match a calculation with all the electrons."}, "notes": ["A Bader charge is not an oxidation state: in a salt it's usually smaller, and in an alloy it also counts how the atoms share the space.", "Our own script averages the atoms' charges, and gives any maximum of the density on a bond between two like atoms of a non-metal or metalloid to those atoms.", "Electrons between the atoms, as in an electride, count as an atom's unless the density has a maximum there."], "structure": {"cell": {"a": 5.047, "c": 5.412}, "sites": [["Zr", "2d", "1/3", "2/3", 0.1632], ["Ni", "6i", 0.1755, 0.8245, 0.6719], ["Ge", "1a", 0, 0, 0]], "relaxed_in": "r²SCAN", "starting_structure": "a calculated one from the Alexandria database"}, "values": {"mean_charges_e": {"Zr": 1.67, "Ni": -0.51, "Ge": -0.26}, "mean_basin_volumes_Å3": {"Zr": 13.3, "Ni": 13.0, "Ge": 14.6}}, "ground_state": {"method": "r²SCAN", "program": "our DFT code", "energy_above_hull_meV_per_atom": 76, "magnetic_order": "none"}, "run_times": {"this_property": ["Our DFT code, r²SCAN single point with Bader charges (9 atoms, 900 k-points): 17 s on 4 vCPUs (AMD EPYC)."]}}